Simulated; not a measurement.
{"formula": "ScNb4Te8", "space_group": "P6_3/mmc", "property": "electric field gradients and quadrupole couplings", "method": {"name": "r²SCAN+rVV10", "program": "dft", "known_error": "In our tests on 74 crystals, 83 quadrupole couplings of various elements lay typically 10% from the measured ones, and within 25% four times in five, though small ones can be far off."}, "notes": ["The gradients are for atoms at rest. Vzz is the tensor's principal value of largest size. A coupling is the size of eQVzz/h, for the isotope's tabulated quadrupole moment Q (Stone, IAEA, INDC(NDS)-0833, 2021). A site's number counts its element's sites in the structure's order.", "Spin–orbit coupling is left out, which can move the gradients at and beside Te. In our tests it moved some heavy elements' by next to nothing, and Bi's in Bi₂Se₃ by over half."], "caution": "Some of these results are doubtful; see the notes after them.", "structure": {"cell": {"a": 7.471, "c": 14.268}, "sites": [["Sc", "2a", 0, 0, 0], ["Nb", "2b", 0, 0, 0.25], ["Nb", "6h", 0.4882, 0.9764, 0.25], ["Te", "4f", "1/3", "2/3", 0.1159], ["Te", "12k", 0.1703, 0.3406, 0.6271]], "relaxed_in": "r²SCAN+rVV10", "starting_structure": "a guess, made by putting other elements into another crystal's structure, and relaxing or resizing it with learned potentials"}, "values": {"sites": {"Sc": {"Vzz_1e21_V_per_m2": -2.29, "asymmetry": 0.0, "isotope": "45Sc", "quadrupole_coupling_size_MHz": 12.2, "highest_NQR_line_MHz": 2.61}, "Nb1": {"Vzz_1e21_V_per_m2": -6.05, "asymmetry": 0.0, "Vzz_axis": "along c", "isotope": "93Nb", "quadrupole_coupling_size_MHz": 46.8, "highest_NQR_line_MHz": 7.8}, "Nb2": {"Vzz_1e21_V_per_m2": -5.56, "asymmetry": 0.25, "Vzz_axis": "along c", "isotope": "93Nb", "quadrupole_coupling_size_MHz": 43.0, "highest_NQR_line_MHz": 7.14}, "Te1": {"Vzz_1e21_V_per_m2": -9.11, "asymmetry": 0.0}, "Te2": {"Vzz_1e21_V_per_m2": -6.8, "asymmetry": 0.02}}}, "ground_state": {"method": "r²SCAN+rVV10", "program": "dft", "energy_above_hull_meV_per_atom": 0, "magnetic_order": "none"}, "notes_on_the_results": {"notes": ["By Löwdin's projections, Nb1's d orbitals hold 4.40 electrons, and dxy + dx²−y² − (dxz + dyz)/2 − dz² is −0.10, with z along the axis of Vzz; Nb2's d orbitals hold 4.41 electrons, and dxy + dx²−y² − (dxz + dyz)/2 − dz² is −0.09, with z along the axis of Vzz. These counts move charge from anions to cations, so they compare only between sites with like neighbours, and to about 0.03 electron. A positive imbalance makes Vzz more positive, but uneven p orbitals, which aren't counted, often outweigh it.", "At Sc, Te1 and Te2, a coarser mesh of k-points may change the gradient by up to a quarter, or by 0.04 × 10²¹ V/m² where it is small."]}, "run_times": {"this_property": ["r²SCAN+rVV10 single point with electric field gradients, 2 runs (26 atoms): 23 s (108 k-points) and 37 s (196 k-points) on 16 vCPUs (Intel Xeon).", "r²SCAN+rVV10 single point (26 atoms, 196 k-points): 82 s on 16 vCPUs (Intel Xeon).", "Together these used 38 vCPU-minutes."]}}